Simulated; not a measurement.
{"defect": "W in place of Si", "place": "1.2 Å into the amorphous SiO₂ from interface 2, Si₃N₄ under SiO₂", "stack": "SiO₂ on Si₃N₄", "series": ["an impurity on one Si site of amorphous SiO₂ (at atom Si153) in a stack of SiO₂ on Si₃N₄, by its element"], "model": "The clean cell has 264 atoms and is 11.3 × 11.3 Å in the plane. It repeats 14 Å of amorphous Si₃N₄ and 12 Å of amorphous SiO₂, with no vacuum. The two glasses are one small, fully bonded network, of about 2.8 g/cm³ in the nitride and 2.3 in the oxide. 7% of the nitride's atoms are H, which its band edges and permittivity leave out. The cell is one of 48 networks that were annealed by switching bonds under a model of springs, with 11 H atoms on chosen sorts of site. The learned potential PET-MAD relaxed the lowest, and r²SCAN chose among eight for a low energy, a clean gap and a usual density. The cell was aged until 47 anneals and pushes with PET-MAD proposed nothing that r²SCAN put 0.01 eV lower. r²SCAN then relaxed its atoms and its period. A real interface has many local structures, and this is only one.", "method": "Plane-wave PAW DFT in our DFT code, with waves that fade out about a cutoff of 510 eV and end at 561, the one k-point (¼, ¼, ¼) and 0.01 eV of Gaussian smearing. The meta-GGA r²SCAN and the screened hybrid HSE06 each relaxed all the atoms, at a fixed lattice. The learned potential PET-MAD, which knows no charge, relaxed 40 starts near this site and proposed 8 forms. Rough neutral single points, and then the relaxed states' orbitals, suggested which charges could be stable with the Fermi level between about -1.6 and 5.1 eV on HSE06's scale below. No charge past ±4 was tried, nor past ±2 in a cell that differs from the clean one only by an O atom or an added H. r²SCAN relaxed the likeliest forms, and some that were built by rule, with the charge +2, +1, 0, −1, −2, −3 or −4. In each charge that it held, it also relaxed any new form among the lowest two that another learned potential found from those forms and 32 or more distortions. That search had two rounds, whose starts and forms are counted together, repeats included. The second had more and other distortions, and handed up to twice as many forms to r²SCAN. HSE06 relaxed the lowest of them and further starts, with the charge +2, +1, 0, −1, −2 or −3. Each charge's lowest state was then solved again, in every functional, with a free spin and a search for lower electronic states. A charge counts only if it stays at the defect. Its periodic images are removed by this study's own solution of Komsa and Pasquarello's model, with a Gaussian charge and a fitted dipole between layers of calculated permittivity, lined up at the far atoms. As a check, HSE06 relaxed each state again in a cell of twice the area, without that search. A layer's band edges are calculated apart, in the same functional on a k-mesh, and lined up by the potential at its inner atoms. They are the bulk material's, and lack a thin layer's confinement, though a monolayer's are those of the lone sheet. A crystal's have r²SCAN's shift from spin–orbit coupling, which nothing else has, and a glass's lie in the tails of its bands. No energy has vibrations or temperature.", "known_errors": "Against 10 measured levels of dangling bonds at Si and SiC under SiO₂, HSE06 was 0.58 eV off on average (28% of the gap). That failed our check, as it did no better between like cases than predicting no change. On Si its +1/0 levels were on average 0.31 eV too low (28%), and its 0/−1 levels 0.13 eV too high (12%). On SiC those of a C adatom over a second-layer C, which may not be the measured centre, were 2.01 eV too high (62%). Against 46 measured levels of main-group defects in bulk crystals, placed in the middle of such stacks' channels, HSE06 gave a value for 43, and was 0.13 eV off on average (7% of the gap). That missed our marks, but beat predicting no change between like cases. Against 24 measured levels of transition metals placed likewise, HSE06 was 0.18 eV off on average (13% of the gap). That passed our check. Against 9 measured levels in insulators, which are less surely assigned, HSE06 gave a value for 7, and was 0.54 eV off on average (8% of the insulator's calculated gap), mostly too low. That missed our marks, but beat predicting no change between like cases. Against 36 measured valence offsets at insulators, HSE06 was 0.73 eV off on average (36% of their size), mostly too low. That missed our marks, but beat predicting no change between like cases. HSE06's isotropic hyperfine couplings were a median of 22% from 9 measured ones. That missed our marks, but beat predicting no change between like cases. This stack's HSE06 barrier for holes from amorphous Si₃N₄ into amorphous SiO₂, as a mean over its interfaces, is 0.28 eV (11%) under one laboratory's measurement. At the nitride's K centre (a dangling bond on Si with three N behind it), HSE06 had the neutral's spin on that Si, as measured, at 6 of 6 sites, and the measured negative U at 2 of 6 sites (with no value at 1). The mean of its two levels was 1.22 eV too low (27% of the gap). This is no independent check. A 4×4 k-mesh moved r²SCAN's formation energies of seven defects by up to 0.03 eV (about 1%) in a stack on Si that is 12 Å wide, and a Si vacancy's by 0.18 eV (about 5%) in one of 11 Å. The search for forms had one round unless the method says two, and it can miss a lower one, above all in a glass. After one round, a harder search put some charge over 0.1 eV lower in r²SCAN in 18 of 70 random defects, by 0.55 eV on average (19% of those formation energies) and up to 1.3. After two, a third round did so in 8 of 50 others, by 0.47 eV on average (23% of those formation energies) and up to 1.0. A state with fewer than two unpaired electrons had our DFT code's light search for lower electronic states, and its standard one lowered none of 180 such states. In 139 defects, VASP's r²SCAN levels on the same structures differed by 0.02 eV on average (0.8% of the first layer's HSE06 gap).", "notes": ["In HSE06 these atoms have left their sites in the clean stack, by up to 1.6 Å: in charge −1, O231; in charge −2, N20 and O231. The energies and levels of such a charge include that rearrangement.", "In charge +2 the atoms ended in different forms in HSE06 and r²SCAN, so part of their difference is one of structure.", "A cell of twice the area moves HSE06's energy of charge −2 by +0.17 eV, so the values aren't converged to better than that.", "The defect may have further levels in its own layer's wider gap, since a charge whose orbital lies in the bands of amorphous Si₃N₄ can't be kept on it here.", "At a level outside the gap of amorphous Si₃N₄, one of the two charges would in time give its carrier to those bands. It stays at the defect here, since this thin cell's gap is wider or its own atoms hold it."], "conventions": "Edges, levels and orbitals count from each functional's own valence edge of amorphous Si₃N₄, where that layer comes nearest to the defect. A formation energy has the Fermi level there, and exchanges atoms with bcc W and Si. A solid element has its r²SCAN structure, a dense k-mesh, and no spin unless it's Cr, Mn, Fe, Co or Ni. A hybrid's energy for a metal is a doubtful zero, as the program often warned there of an unstable state, and its search lowered Co and Ni by 0.1 to 0.3 eV an atom. Atoms keep their numbers in the clean stack. The near atoms' places count from the defect's centre, with z across the layers. Each is at its periodic image nearest that, so a bond may cross the cell's edge. An IAO charge is an atom's charge in our DFT code's intrinsic atomic orbitals. A distortion includes any shift of whole layers against each other, which so small a cell can exaggerate.", "band_edges_eV": {"TASK": {"amorphous Si₃N₄": {"valence": 0.0, "conduction": 4.51}, "amorphous SiO₂": {"valence": -2.29, "conduction": 6.21}}}, "lowest held charges as the Fermi level rises through the gap of amorphous Si₃N₄": {"TASK": ["+1", "0", "−2"]}, "charge_transition_levels": [{"charges": "+2/+1", "eV": {"TASK": -0.81}, "against amorphous Si₃N₄": {"under the valence edge": ["HSE06", "HISS", "TASK", "r²SCAN"]}}, {"charges": "+1/0", "eV": {"TASK": 1.27}, "against amorphous Si₃N₄": {"in the gap": ["HSE06", "HISS", "TASK", "r²SCAN"]}}, {"charges": "0/−1", "eV": {"TASK": 3.38}, "against amorphous Si₃N₄": {"in the gap": ["HSE06", "HISS", "TASK", "r²SCAN"]}}, {"charges": "0/−2", "eV": {"TASK": 3.22}, "against amorphous Si₃N₄": {"in the gap": ["HSE06", "HISS", "TASK", "r²SCAN"]}}, {"charges": "−1/−2", "eV": {"TASK": 3.05}, "against amorphous Si₃N₄": {"in the gap": ["HSE06", "HISS", "TASK", "r²SCAN"]}}], "U = E(q+1) + E(q−1) − 2E(q), in eV, by q": {"+1": {"TASK": 2.08}, "0": {"TASK": 2.11}, "−1": {"TASK": -0.33}}, "charge_states": [{"charge": "+2"}, {"charge": "+1"}, {"charge": "0"}, {"charge": "−1"}, {"charge": "−2"}], "agreement_of_the_functionals": {"formation_energies_of_one_sign": "5 of 5"}, "run_times": ["r²SCAN relaxation in our DFT code (264 atoms): 37 s on 16 vCPUs (AMD EPYC).", "search of the defect's forms with the learned potential PET-MAD, 2 runs (264 atoms): 259 to 374 s each on 16 vCPUs (AMD EPYC).", "r²SCAN single point with a search for lower states in our DFT code (264 atoms): 89 s on 16 vCPUs (AMD EPYC).", "r²SCAN rough single points on the proposed forms in our DFT code, 3 runs (264 atoms): 29 to 99 s each on 16 vCPUs (AMD EPYC 9755).", "r²SCAN relaxation in our DFT code, 34 runs (264 atoms): 12 to 37 s each on one H100.", "relaxations with a learned potential, and not DFT, 9 runs (264 atoms): 6 to 16 s each on one shared H100.", "r²SCAN single point with a search for lower states in our DFT code, 10 runs (264 atoms): 12 to 32 s each on one H100.", "HSE06 relaxation in our DFT code (264 atoms): 22 s on one H200.", "HSE06 single point with a search for lower states in our DFT code (264 atoms): 29 s on one H200.", "HSE06 relaxation in our DFT code, 14 runs (264 to 528 atoms): 17 to 105 s each on one H100.", "HSE06 single point with a search for lower states in our DFT code, 12 runs (264 atoms): 34 to 213 s each on one H100.", "HISS single point with a search for lower states in our DFT code, 5 runs (264 atoms): 52 to 117 s each on one H100.", "HISS single point with a search for lower states in our DFT code (264 atoms): 62 s on one H200.", "TASK single point with a search for lower states in our DFT code, 5 runs (264 atoms): 13 to 22 s each on one H100.", "TASK single point with a search for lower states in our DFT code (264 atoms): 92 s on 16 vCPUs (AMD EPYC).", "HSE06 relaxation in our DFT code (528 atoms): 490 s on 60 vCPUs (Intel Xeon)."]}